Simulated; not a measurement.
{"formula": "BaBi2CuS4", "space_group": "Cmcm", "property": "orbital make-up of the electronic states", "method": {"name": "r²SCAN+rVV10, with Löwdin's projections of the states", "program": "our DFT code", "known_error": "In our tests on 61 crystals, our DFT code and VASP agreed within 0.05 eV on a centre and 1 point on a share nine times in ten, but another choice of orbitals often changes a share by 10 to 60% of itself, and typically moves a centre by 0.1 eV, or by 0.3 for an early metal's d and 0.7 for a metal's p."}, "notes": ["Our DFT code projects the states on free atoms' orbitals, made orthogonal by Löwdin's method, and our own script averages over energy, so counts and shares are approximate.", "A shell's centre is the mean energy of the middle 80% of its filled states, over all its element's atoms, and its marks are the means around their 10% and 90% points. Its count includes its share of the bonds, so a formally empty shell has one too.", "Energies are from the Fermi level, and states are counted down to −12 eV, or −17 for Ba 5p, Bi 6s, Bi 6p and S 3p. A shell may have gaps between its marks, so its centre is a mean and needn't be a level. Weight in a distant band can pull a mark far out, and the centre too.", "Densities of states are of both spins, and are converged to about 5%, except beside narrow peaks and in dips. Those at the Fermi level are averaged over about 0.1 eV, so beside a steep edge they take in its tail.", "The rest of the states lies in shells that aren't named, such as most elements' outer s, or in no orbital, as between the atoms. Most metals' empty p shells aren't projected on, so their neighbours' counts and shares take in part of that weight.", "The empty d shell of Ba is projected on for the shares, and not for the counts.", "The d shell of Ba is wide enough to take in part of the neighbours' states, so its weight at the Fermi level can be too high.", "These states are calculated without spin–orbit coupling, which would split Ba 5p and Bi 6p."], "structure": {"cell": {"a": 4.369, "b": 12.823, "c": 13.891}, "sites": [["Ba", "4c", 0, 0.1178, 0.25], ["Bi", "8f", 0, 0.3728, 0.0515], ["Cu", "4c", 0, 0.851, 0.25], ["S", "4a", 0, 0, 0], ["S", "4c", 0, 0.433, 0.25], ["S", "8f", 0, 0.2665, 0.6184]], "relaxed_in": "r²SCAN+rVV10", "starting_structure": "a calculated one from the Alexandria database"}, "values": {"filled_shells": {"Ba 5p": {"electrons_per_atom": 6.0, "centre_eV": -14.17, "lower_mark_eV": -15.0, "upper_mark_eV": -13.5}, "Bi 6s": {"electrons_per_atom": 2.0, "centre_eV": -11.49, "lower_mark_eV": -15.1, "upper_mark_eV": -4.7}, "Bi 6p": {"electrons_per_atom": 2.3, "centre_eV": null, "lower_mark_eV": null, "upper_mark_eV": -1.0}, "Cu 3d": {"electrons_per_atom": 9.8, "centre_eV": -2.95, "lower_mark_eV": -4.6, "upper_mark_eV": -1.9}, "S 3p": {"electrons_per_atom": 4.9, "centre_eV": -4.23, "lower_mark_eV": -6.7, "upper_mark_eV": -2.2}}, "states_at_the_fermi_level_per_eV_per_atom": 0.15, "mean_states_per_eV_per_atom_in_ranges_from_the_fermi_level": {"−1.5 to 0 eV": 0.085, "−0.3 to 0 eV": 0.12, "0 to 0.3 eV": 0.27, "0 to 1.5 eV": 0.43}, "shares_at_the_fermi_level_percent": {"Bi 6p": 69, "S 3p": 16, "Ba 5d": 3, "Cu 3d": 1, "the rest": 10}, "states_at_the_fermi_level_per_eV_per_atom_of_its_element": {"Ba 5d": 0.041, "Bi 6s": 0.003, "Bi 6p": 0.42, "Cu 3d": 0.008, "S 3p": 0.049}}, "ground_state": {"method": "r²SCAN+rVV10", "program": "our DFT code", "energy_above_hull_meV_per_atom": 109, "magnetic_order": "none"}, "notes_on_the_results": {"notes": ["Part of Bi 6p lies far down, among the s bands, which pull its lower mark down to −12.9 eV, and can pull its centre too, which comes out at −5.44 eV, so neither is given as a value.", "Within 1.5 eV of the Fermi level the density of states, per eV and atom and averaged over about 0.1 eV, is highest (0.57) at +0.90 eV. Within 1.5 eV of the Fermi level it is lowest (0.008) at −1.35 eV.", "The remaining notes are on the crystal's structure and ground state.", "Spin–orbit coupling takes the ground state's density of states at the Fermi level from 0.15 to 0.19 per eV per atom."]}, "run_times": {"this_property": ["Our DFT code, r²SCAN+rVV10 single point with density of states, 2 runs (16 atoms, 243 k-points, 1,280-point k-mesh for the density of states): 49 to 61 s each on 16 vCPUs (AMD EPYC).", "Of these, the runs added for the analysis of the shells (methods run: r²SCAN+rVV10) used 13 vCPU-minutes.", "Of these, the runs added for the analysis of the Fermi level (methods run: r²SCAN+rVV10) used 16 vCPU-minutes.", "A calculation may also rest on runs that weren't added for it."]}}